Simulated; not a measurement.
{"title": "H• breaking the Si–Si back bond of (*Si)(*SiH)₂SiH, on Si(110), with one H on each top Si atom", "sort": "a radical's attack on a back bond", "process": "chemical etching, by neutral molecules or atoms in a vacuum, with no ions, light or solvent", "equation": "(*Si)(*SiH)₂SiH + H(g) → (*SiH)₂SiH₂ + *Si•", "notation": "A star marks an atom that is bound to the rest of the solid, a dot a dangling bond, and (g) one molecule or atom in the gas.", "surface": "Si(110), with one H on each top Si atom.", "molecules": ["H, hydrogen atom"], "series": [{"series": "A radical breaks one of a surface atom's bonds (the etchant: H; the surface: Si(110), with one H on each top Si atom; the site: 1; the atom's end groups: H; the atom's bonds to the solid: 3; the atom that the radical attacks: the reacting one; the kind of bond: one to the solid)", "what_changes": "the bond", "here": "to *Si (a back bond)"}, {"series": "A radical breaks one of a surface atom's bonds (the etchant: H; the atom's end groups: H; the atom's bonds to the solid: 3; the atom that the radical attacks: the reacting one; the kind of bond: one to the solid)", "what_changes": "the surface and its site, and where an atom has unlike bonds the one that breaks", "here": "Si(110), with one H on each top Si atom; site 1; (*Si)(*SiH)₂SiH; bond to *Si (a back bond)"}, {"series": "A radical breaks one of a surface atom's bonds (the etchant: H; the surface: Si(110), with one H on each top Si atom; the site: 1; the atom's end groups at first: H; the atom that the radical attacks: the reacting one; the kind of bond: one to the solid; the earlier steps' gas: H₂)", "what_changes": "the number of earlier steps on that atom, and where an atom has unlike bonds the one that breaks", "here": "0, (*Si)(*SiH)₂SiH, bond to *Si (a back bond)"}], "method": {"slab": "The slab was cut from the bulk crystal, with 5 atomic layers and an H-capped back. The lowest layer and its H are held. For this record DFT relaxed all but the 24 held atoms of the slab's 84 (Si₆₀H₂₄), in a periodic cell of 11.53 by 10.87 Å at 90° (1.25 nm²) that is 25 Å high. The cell's sides and the held atoms' places were set beforehand, with our DFT code, another plane-wave PAW code.", "dft": "Plane-wave PAW DFT in VASP 6.6.1, with a cutoff of 500 eV, a 2×2 mesh of k-points shifted from Γ by 0.5 and 0.5 of a step, Gaussian smearing of 0.01 eV and a dipole correction. Each gas is one molecule in a box, at the same cutoff. The PAW datasets are VASP's H_GW and Si, whose projectors are applied in real space on slabs. Structures were converged on r²SCAN+rVV10's own forces, to 0.03 eV/Å unless a doubt says otherwise, by our optimiser, in which a learned potential only chooses the next point. Each energy is then a single point from a fresh start, with its total moment held at a whole number. Where a closed shell on a slab had orbitals that polarise easily, or a narrow gap, a start with opposed moments was tried too, and a triplet if that won, if the gap was narrow or, in r²SCAN+rVV10, if one atom had filled and empty levels close together. A molecule with a small gap was tried at other total moments. Other methods began from r²SCAN+rVV10's moments, and on a slab kept an open shell's total. The lowest state is given, and that search can miss a lower one. The values in HSE06-D3(BJ), rev-vdW-DF2 and RPBE are such single points on r²SCAN+rVV10's structures, and not those methods' own minima or saddles. RPBE has no dispersion term, so can put a state that dispersion binds, as it does a large adsorbed molecule, far too high. Short launches in RPBE start each run, seed its spins, and print the charges of r²SCAN+rVV10's orbitals, which they then hold still. Their energies and forces, of which VASP can warn, aren't used. HSE06's exact exchange is on VASP's coarser grid (PRECFOCK = Fast), which by an estimate puts about 1% of such cases off by 0.02 to 0.05 eV, or over 10% of a small value.", "search": "Paths were searched with the potential PET-MAD (PET-MAD-S 1.6, learned from r²SCAN without spin), with D3(BJ) added. From 1 choice of reacting atoms it relaxed 80 poses with the bonds half made, tried to climb from 2 of them to saddles, and drove the bonds from 26 other starts, and found 1 path. One of the lowest paths was then tried in DFT. A lower path, or another reaction altogether, may exist. Any barrier between the gas and the path's start wasn't searched for in DFT. Beside those counts, a second search from 23 new starts, with another learned potential, offered DFT one further path. Paths that begin after some other reaction were refused. That was so for 25 of the first search's tries, so another reaction may come first. The lowest product was also sought by a second search, from new starts.", "clusters": "A value “on a cluster” is the slab's in HSE06-D3(BJ), plus the named method's less HSE06-D3(BJ)'s on H17Si7, which is cut from each structure around the reacting atoms, with H on its 13 cut bonds. A gas is its own cluster. Those runs are PySCF's, all-electron and scalar-relativistic (X2C), with density fitting and no counterpoise correction. The functionals are in x2c-TZVPPall with added diffuse functions, and the VV10 and rVV10 terms are evaluated on densities that were converged without them. CCSD(T) is on restricted Hartree–Fock orbitals in x2c-TZVPPall, with a frozen core, and without the empty natural orbitals that MP2 and HSE06 hardly fill. MP2 adds those orbitals and the step to x2c-QZVPPall with diffuse functions, without extrapolating. Whatever the cluster leaves out, such as most of a molecule's binding by dispersion, stays the hybrid's. As a test of the cut, the change from r²SCAN+rVV10 to HSE06-D3(BJ) in the reaction energy differs by 0.03 eV between cluster and slab, or 3% of that value. In six steps of deposition, ωB97M-V's values on a cluster lay a mean 0.07 eV (6%) from its values on the whole slab in our DFT code, mostly binding more, and 0.19 eV (25%) for one adsorption.", "zero_point_terms": "They are harmonic, from the vibrations of 11 atoms at and around the reacting bonds, with all the others held. DFT's are from central differences of 0.03 Å, which soften the turning of an X–H, so that a free H₂'s or HF's reads up to about 200i cm⁻¹. "}, "known_errors": ["For five abstractions of H from silanes and germane by H or Br atoms in the gas, whose measured activation energies are 0.03 to 0.22 eV, r²SCAN+rVV10 and HSE06-D3(BJ) gave no barrier, and CCSD(T) on r²SCAN+rVV10's paths was 67% too low, so all missed our mark. The highest step of one atom's removal didn't predict the measured activation energies of eight whole etches of Si and SiO₂, and missed our mark. Three of those, all by halogens or their atoms, had a stage for which no path to a stable product was found, and the other five were off by 0.8 eV on average (about 80%). These checks, and any counts of repeated searches, are from calculations in our DFT code, another code. The quickest 26 of 28 steps that were searched afresh in both codes had the same sort of outcome, though in one a search found only a part of the path. Their r²SCAN+rVV10 barriers and other energies differed by a mean 0.018 eV (under 2%), and by at most 0.05 eV but for two reaction energies (0.13 and 0.28 eV), whose searches probably found different products. The other 2 weren't compared.", "In a random 44 steps with a whole barrier, a harder search from another seed moved that by a mean 0.04 eV (3%), and lowered no highest saddle by over 0.05 eV, but in two it found only a barrier 0.3 or 0.5 eV (5 or 48%) higher. Of eight with a partial or stray path, it lowered one by 1.05 eV (75% of those barriers' mean). Of 11 with no barrier, it gave a saddle in one. ", "Energies are electronic ones, extrapolated to no smearing, with no zero-point, thermal or entropy terms and no spin–orbit coupling. They hold for this slab and coverage, and the slab's size wasn't varied for this case."], "doubts": ["Semilocal DFT spreads an unpaired electron too widely, which usually lowers a radical's barriers, and can remove them."], "reacting_bonds": {"mechanism_searched": "The radical binds to the reacting Si atom, and the bond parts. An attack on the bond's other atom is another step.", "site_and_mechanism": "directly", "bonds_to_form": ["Si49–H85"], "bonds_to_break": ["Si49–Si46"]}, "outcome": "No barrier was found along this path. DFT followed it downhill to the reacted state. It starts 0.07 eV below the reactants apart, with the gas's nearest atom 2.5 Å from one of the surface's.", "values": [{"quantity": "barrier from the path's start to its end", "definition": "No saddle was found, in r²SCAN+rVV10. The other methods didn't test that.", "eV": {"r²SCAN+rVV10": 0.0}}, {"quantity": "reaction energy", "definition": "The energy of the path's end less that of the reactants apart. It's negative where the step releases energy. The product is the minimum in which this path ends, and may not be the lowest.", "eV": {"r²SCAN+rVV10": -0.94, "CCSD(T) on a cluster": -0.9, "HSE06-D3(BJ)": -0.87, "rev-vdW-DF2": -1.03, "RPBE": -0.88, "ωB97M-V on a cluster": -0.93}, "agreement": "The slab's 3 methods with dispersion agree on the sign, and span 0.16 eV, or 17% of r²SCAN+rVV10's value. RPBE, without dispersion, has the same sign as r²SCAN+rVV10.", "zero_point_term_to_add_eV": {"r²SCAN+rVV10": 0.19}}], "notes": ["A separate search over sites and conformers found no product of this equation alone that lies more than 0.05 eV below this path's."], "states": {"about": "All of these are r²SCAN+rVV10's, unless a key names another method. An atom's number is its place in the cell, and a bonded neighbour is any atom within about 1.3 times the sum of the covalent radii, which at a saddle can be a mere contact. Energies count from the surface before the step, with any arriving gas far away. Stiff vibrations are the harmonic ones above 1300 cm⁻¹, of the atoms around the reacting bonds alone. An atom's moment is that within its Voronoi cell. A slab's gap and edges are those of the whole thin slab at its k-points, surface states and underside included, so they aren't the material's own. Those points omit Γ, so they can overstate even the slab's gap, and serve only to compare states. The dipole is the whole cell's, and is positive where its positive end is on top. Bader's charges are left out where their basins were doubtful, and on a slab with covalent bonds between like atoms, where their signs can mislead. Hirshfeld's are on another scale, and are usually several times smaller. ", "in_order": [{"state": "the surface before the step", "is": "a minimum", "lengths_Å": {"Si49–Si46": 2.35}, "stiff_vibrations_per_cm": [2145, 2145, 2150], "bonded_neighbours_Å": {"Si46": "Si49 2.35, Si28 2.35, Si37 2.35, Si39 2.35", "Si49": "H73 1.49, Si56 2.34, Si58 2.34, Si46 2.35"}, "hirshfeld_charges_e": {"Si46": 0.0, "Si49": 0.07}, "gap_eV": {"r²SCAN+rVV10": 2.07, "HSE06-D3(BJ)": 2.51}, "band_edges_from_the_vacuum_eV": {"r²SCAN+rVV10": {"highest_filled": -5.31, "lowest_empty": -3.23}, "HSE06-D3(BJ)": {"highest_filled": -5.54, "lowest_empty": -3.03}}, "dipole_e_Å": 0.0}, {"state": "the arriving gas", "is": "an atom of H", "bonded_neighbours_Å": {"H85": "none"}, "hirshfeld_charges_e": {"H85": 0.0}, "moments_muB": {"molecule": 1.0, "H85": 1.0}}, {"state": "the path's start", "is": "no minimum, but the point from which DFT's free relaxation began, as the potential's search placed it", "energy_eV": -0.07, "lengths_Å": {"Si49–H85": 3.17, "Si49–Si46": 2.35}}, {"state": "the path's end", "is": "a minimum", "energy_eV": -0.94, "lengths_Å": {"Si49–H85": 1.49, "Si49–Si46": 3.52}, "stiff_vibrations_per_cm": [2134, 2135, 2151, 2182], "bonded_neighbours_Å": {"Si46": "Si28 2.32, Si39 2.33, Si37 2.33", "Si49": "H73 1.49, H85 1.49, Si58 2.36, Si56 2.36", "H85": "Si49 1.49"}, "hirshfeld_charges_e": {"Si46": 0.03, "Si49": 0.12, "H85": -0.07}, "moments_muB": {"cell": 1.0, "Si46": 0.58}, "gap_eV": {"r²SCAN+rVV10": 1.13, "HSE06-D3(BJ)": 1.48}, "dipole_e_Å": -0.03}]}, "structures": {"about": "Positions in Å of the reacting groups and the atoms that hold them, with the vacuum along +z. The minima and saddles are r²SCAN+rVV10's. The slab is periodic in its plane, so two bonded atoms may be printed a cell apart.", "the path's start": "Si28 5.76 4.08 11.05; Si37 3.84 1.36 12.96; Si39 7.69 1.36 12.96; Si46 5.76 2.71 12.96; Si49 5.76 4.08 14.87; Si56 3.84 5.42 14.87; Si58 7.68 5.43 14.87; H73 5.76 3.19 16.07; H85 5.58 4.88 17.93", "the path's end": "Si28 5.77 4.09 11.02; Si37 3.84 1.35 12.97; Si39 7.69 1.36 12.97; Si46 5.76 2.66 12.85; Si49 5.77 4.60 15.79; Si56 3.77 5.55 14.96; Si58 7.76 5.55 14.96; H73 5.77 3.12 15.70; H85 5.77 4.93 17.25"}, "run_times": ["search for the step's paths with the learned potential PET-MAD and D3(BJ) (85 atoms): 1,732 s on 16 vCPUs (Intel Xeon).", "starts for a second search with the learned potential PET-MAD and D3(BJ) (85 atoms): 132 s on 8 vCPUs (AMD EPYC).", "searches for saddles and their ends with a learned potential, and not DFT (85 atoms): 12 s on one shared H100.", "single points on a second search's paths with the learned potential PET-MAD and D3(BJ) (85 atoms): 33 s on 4 vCPUs (AMD EPYC).", "search for the lowest product with the learned potential PET-MAD and D3(BJ) (85 atoms): 145 s on 16 vCPUs (AMD EPYC).", "first guesses at the step's saddles with the learned potential PET-MAD and D3(BJ) (85 atoms): 139 s on 16 vCPUs (AMD EPYC).", "relaxations with a learned potential, and not DFT (85 atoms): 17 s on one shared H100.", "checks of the proposed structures with the learned potential PET-MAD and D3(BJ) (85 atoms): 15 s on 8 vCPUs (AMD EPYC).", "single points of a molecule or a capped cluster in HSE06-D3(BJ), ωB97M-V, r²SCAN+rVV10, in a triple-zeta basis, in PySCF, 3 runs (1 to 24 atoms): 7 to 380 s each on 8 vCPUs (AMD EPYC, Intel Xeon).", "CCSD(T) of a molecule or a capped cluster in a triple-zeta basis, with MP2 in a quadruple-zeta one, in PySCF, 2 runs (23 to 24 atoms): 531 to 4,165 s each on 16 vCPUs (AMD EPYC).", "CCSD(T) of a molecule or a capped cluster in a triple-zeta basis, with MP2 in a quadruple-zeta one, in PySCF (1 atoms): 4 s on 8 vCPUs (AMD EPYC)."]}